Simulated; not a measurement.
{"formula": "Ba2TeCl2", "space_group": "P-3m1", "property": "electric field gradients and quadrupole couplings", "method": {"name": "r²SCAN+rVV10", "program": "dft", "known_error": "In our tests on 74 crystals, 83 quadrupole couplings of various elements lay typically 10% from the measured ones, and within 25% four times in five, though small ones can be far off."}, "notes": ["The gradients are for atoms at rest. Vzz is the tensor's principal value of largest size. A coupling is the size of eQVzz/h, for the isotope's tabulated quadrupole moment Q (Stone, IAEA, INDC(NDS)-0833, 2021).", "Spin–orbit coupling is left out, which can move the gradients at and beside Te. In our tests it moved some heavy elements' by next to nothing, and Bi's in Bi₂Se₃ by over half.", "The remaining notes are on the crystal's structure and ground state.", "The gap in r²SCAN+rVV10 is typically 20 to 30% too narrow, by our tests.", "With spin–orbit coupling a gap in r²SCAN+rVV10 is usually too narrow, so it needn't be nearer the real one than the gap without."], "values": {"sites": {"Ba": {"Vzz_1e21_V_per_m2": 0.91, "asymmetry": 0.0, "isotope": "137Ba", "quadrupole_coupling_size_MHz": 5.19, "highest_NQR_line_MHz": 2.6}, "Te": {"Vzz_1e21_V_per_m2": -0.93, "asymmetry": 0.0}, "Cl": {"Vzz_1e21_V_per_m2": -0.41, "asymmetry": 0.0, "Vzz_axis": "along c (towards a neighbouring Ba)", "isotope": "35Cl", "quadrupole_coupling_size_MHz": 0.8, "highest_NQR_line_MHz": 0.4}}}, "structure": {"cell": {"a": 5.047, "c": 8.3}, "sites": [["Ba", "2d", "1/3", "2/3", 0.2409], ["Te", "1a", 0, 0, 0], ["Cl", "2d", "1/3", "2/3", 0.6252]], "relaxed_in": "r²SCAN+rVV10", "starting_structure": "a calculated one, made by putting other elements into a structure from the Materials Project or the Crystallography Open Database and relaxing it with the learned potential PET-OMat"}, "ground_state": {"method": "r²SCAN+rVV10", "program": "dft", "energy_above_hull_meV_per_atom": 18, "magnetic_order": "none"}, "notes_on_the_results": {"notes": ["By Löwdin's projections, Cl's p orbital along the axis of Vzz holds 1.83 electrons, and the two across it 1.83 each on average. These counts move charge from anions to cations, so they compare only between sites with like neighbours, and to about 0.03 electron. In our tests an imbalance of under 0.2 electron followed the gradient poorly."]}, "run_times": {"this_property": ["r²SCAN+rVV10 single point with electric field gradients (5 atoms, 243 k-points): 10 s on 4 vCPUs (Intel Xeon).", "r²SCAN+rVV10 single point (5 atoms, 243 k-points): 12 s on 4 vCPUs (Intel Xeon).", "Together these used 88 vCPU-seconds."]}}